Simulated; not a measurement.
{"film": "amorphous In–Ga–Zn oxide (In:Ga:Zn = 10:1:1)", "defect": "an oxygen vacancy", "method": "Plane-wave PAW DFT in VASP 6.6.1, with the potentials In_d, Ga_d_GW, Zn, O and H, at 450 eV, in a periodic amorphous cell of about 72 metal atoms, made self-consistent at the one k-point (¼, ¼, ¼). Each run begins with a rough one in PBEsol, which in a charged cell gives a BRMIX warning, as it starts from neutral atoms. Every run is a single point at a structure that r²SCAN relaxed in our DFT code, in a cell that a learned potential had quenched. A defect's structure is a minimum from a search about one site. It needn't be the lowest there, nor its charge the stable one. The cell has one defect for about 100 O, and a uniform background cancels any charge. Its O are matched to the perfect film's by the least movement, which also names any vacant site, and a distance from the defect is from the nearest of that site and its H. r²SCAN and LAK are meta-GGAs, and HSE06 is a screened hybrid. A quadrupole coupling, as NMR sees it, is C_Q = eQV_zz/h, where V_zz is the largest principal value in size of the electric field gradient at the nucleus, with the atoms at rest and no spin. η is that tensor's asymmetry, from 0 to 1, and near 1 the sign of C_Q means little. Q is 2.85783 for ²H, −25.58 for ¹⁷O, 772 for ¹¹⁵In, 107 for ⁷¹Ga and 122 for ⁶⁷Zn, in mb (Pyykkö, Mol. Phys. 116, 1328, 2018), the last good to 8%. The cores are frozen, so their polarisation is left out. The atoms described are any H, any hydroxyl's O, the nearest metal to any H on metal and, where electrons are trapped, the nearby metal or pair of metals whose spheres gain most s electrons in r²SCAN. Beside an H, those must also match the metals that hold the electrons in our DFT code. If that leaves no O or no metal, the most changed one is added, which is that within 4 Å whose 1s level the defect moves most, up or down. In, Ga and Zn count as bonded to O within 2.65, 2.35 and 2.5 Å, and to H within 2.45, 2.2 and 2.25, and H to O within 1.3.", "film's_making": "The film is modelled by 7 cubic, periodic and stoichiometric cells of 177 atoms, with no surface and no hydrogen of their own. A learned potential cooled each from a melt, at 30 K/ps from 1,900 to 700 K, at no pressure. Most compositions were cooled more slowly, but those like this one then tend to crystallise. 1 more of this film's cells was dropped for beginning to crystallise. r²SCAN relaxed the cells to zero pressure, though a cube keeps a shear stress of about 1 GPa, and aged them: it put a vacancy (neutral, and +2) or a proton at each O, or a hydride beside each metal atom, relaxed, undid that and relaxed again, and kept any form that was over 0.04 eV lower with no O–O or metal–metal bond. A wider search can still find lower ones. A sputtered or ALD film isn't made so, and its structure may differ.", "known_errors": "Against PySCF's r²SCAN with all electrons in 11 small molecules, the gradients at In, Ga and Zn were on average 10 to 12% too small with the usual potentials, and 2 to 4% with semicore ones, which free the next s and p shells. With either they were about 4% too small at O, and 3% too large at H. In four cells of amorphous InGaZnO₄, semicore potentials raised In's by 10%, Ga's by 9% and Zn's by 4%. No value here is corrected for that. In five defects' cells with the usual potentials, a cutoff of 600 eV or four k-points moved an element's in r²SCAN by under 1% on average. No larger cell was tried, and no second code has repeated a film.", "lab_check": "Against seven measured couplings of Zn, Ga and O in crystalline oxides and hydroxides, r²SCAN's median miss was 20%, which misses our bar of 15%, LAK's 20% and HSE06's 18%. r²SCAN's were 20 to 26% too small at three Ga, 43% at the one Zn, and up to 17% too large at three O. With semicore potentials, which we tried afterwards, its median miss was 18%. We found none at In or H, or in a film.", "series": "Quadrupole couplings: oxygen vacancies in amorphous In–Ga–Zn oxide (In:Ga:Zn = 10:1:1)", "cell": {"name": "cell 4, site 170, from a later search", "atoms_with_no_defect": "In60 Ga6 Zn6 O105", "side_Å": 13.36, "film's_density_g/cm³": 6.57}, "charge": "0", "metals_about_the_vacant_site_in_the_perfect_film": "In3", "atoms_within_4_Å_of_the_defect_or_described_below,_by_their_numbers_in_this_cell,_xyz_in_Å": "the vacant site: 0.00 0.00 0.00; O 73: -0.36 1.50 -0.79; O 77: -1.29 -1.29 -0.49; In 39: -1.93 0.82 0.42; In 57: 0.59 -2.09 0.04; In 53: -0.15 0.51 -2.70; O 111: 2.45 -1.49 0.80; O 78: -0.47 -2.30 1.97; O 95: -1.22 1.45 2.43; O 154: 1.22 -2.29 -1.93; O 144: -2.92 -0.53 1.69; O 175: -3.11 0.91 -1.44; O 151: 2.21 1.96 1.98; In 5: -2.46 -2.42 0.92; In 22: -2.66 -1.00 -2.23; O 97: 1.63 1.57 -2.81; Zn 69: 0.64 1.82 3.08; In 37: 0.15 3.55 -0.86; In 36: 3.16 1.44 -1.41; In 35: 3.01 0.06 2.28; O 109: 1.33 0.08 3.61", "about_this_form": ["In r²SCAN this form's highest filled level lies over the conduction edge or within 0.3 eV of it, so in a larger cell the band may take its electrons.", "The perfect film here is a lower form of the cell, to which the search for this defect led.", "The film doesn't go back once this defect is undone, so its changes include a lasting rearrangement."], "nuclei": [{"nucleus": "¹⁷O of atom 77", "is": "the most changed O within 4 Å", "neighbours_(and_how_many_O_each_metal_has)": "In at 2.11 Å (5 O), In at 2.15 Å (6 O), In at 2.23 Å (4 O), In at 2.38 Å (6 O)", "from_the_defect_Å": 1.89, "in_the_perfect_film": "Ga at 1.94 Å (5 O), In at 2.06 Å (5 O), In at 2.11 Å (6 O)", "moved_from_there_Å": 1.78, "in_the_perfect_film_in_r²SCAN": {"C_Q_MHz": -5.46, "η": 0.93}, "C_Q_MHz": {"r²SCAN": 2.39, "LAK": 2.27, "HSE06": 2.6}, "η": {"r²SCAN": 0.84, "LAK": 0.78, "HSE06": 0.79}}, {"nucleus": "¹¹⁵In of atom 22", "is": "a metal with a share of the trapped electrons", "neighbours": "O at 2.12, 2.12, 2.23 and 2.23 Å; nearest metal In at 2.88 Å", "from_the_defect_Å": 3.61, "in_the_perfect_film": "O at 2.07, 2.09, 2.10, 2.29, 2.31 and 2.36 Å; nearest metal In at 3.15 Å", "moved_from_there_Å": 1.26, "s_electrons_gained_in_r²SCAN": 0.12, "in_the_perfect_film_in_r²SCAN": {"C_Q_MHz": -271, "η": 0.86}, "C_Q_MHz": {"r²SCAN": 238, "LAK": 243, "HSE06": 253}, "η": {"r²SCAN": 0.53, "LAK": 0.64, "HSE06": 0.57}}, {"nucleus": "¹¹⁵In of atom 53", "is": "a metal with a share of the trapped electrons", "neighbours": "O at 2.08, 2.15, 2.16 and 2.20 Å; nearest metal In at 2.96 Å", "from_the_defect_Å": 2.75, "in_the_perfect_film": "O at 2.03, 2.07, 2.09, 2.16 and 2.25 Å; nearest metal In at 3.13 Å", "moved_from_there_Å": 0.66, "s_electrons_gained_in_r²SCAN": 0.07, "in_the_perfect_film_in_r²SCAN": {"C_Q_MHz": 128, "η": 0.67}, "C_Q_MHz": {"r²SCAN": 281, "LAK": 287, "HSE06": 301}, "η": {"r²SCAN": 0.33, "LAK": 0.38, "HSE06": 0.34}}], "other_atoms_within_4_Å": {"columns": "the atom (and its neighbours), its distance from the defect in Å, C_Q in MHz in the perfect film in r²SCAN, the same here in r²SCAN, LAK and HSE06, and η here in r²SCAN", "rows": ["O 73 (In3, was In4) 1.73 1.53 4.83 4.38 5.11 0.17", "In 39 (6 O) 2.14 150 -257 -255 -271 0.48", "In 57 (5 O, was 6 O) 2.17 269 251 247 265 0.10", "O 111 (In4) 2.97 2.05 -2.21 -2.15 -2.28 0.79", "O 78 (In4) 3.06 1.55 2.99 2.90 3.04 0.54", "O 95 (In3Zn) 3.08 -2.77 -2.66 -2.59 -2.74 0.25", "O 154 (In2Ga, was In3Ga) 3.24 -2.45 5.45 5.12 5.72 0.12", "O 144 (In3Zn) 3.42 3.49 2.85 2.63 3.02 0.58", "O 175 (In4) 3.55 2.75 -0.91 0.81 -0.90 0.94", "O 151 (In2Zn) 3.56 5.72 4.78 4.29 5.09 0.67", "In 5 (6 O, was 5 O) 3.57 -247 220 218 231 0.54", "O 97 (In3) 3.61 4.70 5.00 4.66 5.27 0.58", "Zn 69 (4 O) 3.63 18.6 26.3 26.7 26.7 0.51", "In 37 (5 O) 3.66 129 -137 -135 -142 0.24", "In 36 (5 O) 3.75 -149 -167 -164 -179 0.60", "In 35 (6 O) 3.78 -284 153 150 163 0.81", "O 109 (In2Zn, was In3Zn) 3.85 2.69 4.14 3.74 4.43 0.41"]}, "run_times": ["r²SCAN ground state, with core levels and field gradients, in VASP, 2 runs (176 to 177 atoms): 838 to 1,197 s each on 16 vCPUs (AMD EPYC).", "LAK ground state, with core levels and field gradients, in VASP (176 atoms): 770 s on 16 vCPUs (AMD EPYC).", "HSE06 ground state, with core levels and field gradients, in VASP (176 atoms): 3,647 s on 16 vCPUs (AMD EPYC)."]}